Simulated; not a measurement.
{"step": "RhCl(PF3)2* + B* → Rh(PF3)2* + BCl*", "face": "Rh(111)", "about": "Part of a network of reactions for the thermal atomic layer deposition of Rh on itself. The slab was cut from the crystal at rev-vdW-DF2's lattice (a = 3.811 Å), and is 6.6 Å thick, with its lowest 50% of atoms held. In rev-vdW-DF2's tests of this slab with Cl, CO and an adatom, a finer k-mesh than the energies' moved an energy of adsorption by up to 0.01 eV (0.6%), a wider cell (where the site was the same) by 0.04 eV (2.1%), and more held layers by 0.06 eV (3.0%), where the percentages are of those energies' mean size. The clean slab has no moment in rev-vdW-DF2, but r²SCAN+rVV10 has a magnetic state that is 3 meV an atom lower, which isn't used.", "method": "Plane-wave PAW DFT in our DFT code. rev-vdW-DF2 made the structures and vibrations, from starts that learned potentials proposed, and r²SCAN+rVV10, optB88-vdW and RPBE are single points on those structures. optB88-vdW is close kin to rev-vdW-DF2, so their agreement shows little, and RPBE has no dispersion, so it binds large fragments too weakly. A star marks what is adsorbed. Each fragment is alone in its cell on a clean face, where a film that grows is crowded and rough. Energies are electronic, with no zero-point energy unless they say so. The slab is Rh100, with its lowest 50 atoms held, in a cell of 1.57 nm² by 25 Å, with a dipole correction. Its k-mesh is 2×2 shifted for structures and 3×3 for energies, which are extrapolated from a Gaussian smearing of 0.2 eV. Each energy had a search for lower electronic states. rev-vdW-DF2's also tested for a magnet, and the other methods have spin only where it found one. Wavenumbers are with the slab held still, so by the reduced mass the stretch of a bond to one of its atoms is too low, by up to about half where that atom is much the lighter. Reactants and products are each at their lowest found, and apart, from runs that aren't among those timed here. For a metal complex that any cycle doses, a whole silane, H2, O2, O3 and N2O, that is only among the forms in which it lands from the gas. Atoms count as bonded within 1.22 times the sum of their covalent radii plus 0.1 Å, and hollows of different stacking aren't told apart.", "search": "The learned potential PET-MAD began 18 scans and 40 guesses with the bonds half made, and refined the lowest, which it also tried at 24 other places. Another learned potential climbed from 32 copies of the lowest tops. DFT tried 3 of the lowest paths, and a lower one may exist. Moves between sites and conformers are taken to be faster than the step. One calculator jumped between all these structures, which is the likely cause of any warning on its trajectory's energy.", "known_errors": ["Against 15 barriers of small molecules on Ru, Rh, Ir and NiAl, derived from measurements (three are those of functionals that match molecular beams, one of them RPBE), the mean absolute error was 0.41 eV (46% of the mean size) in rev-vdW-DF2, 0.50 (55%) in r²SCAN+rVV10, 0.35 (39%) in optB88-vdW and 0.16 (18%) in RPBE. On average rev-vdW-DF2 put the 7 from the gas 0.56 eV (77%) too low, the 5 splittings on the surface 0.29 eV (31%) too low and the 3 recombinations 0.28 eV (22%) too high. In rev-vdW-DF2, 29 differences between them of over 0.2 eV (0.87 on average) were 58% off, and 86% had the right sign. So rev-vdW-DF2 missed our pass mark (0.2 eV and 25%, with differences under 50% off and 85% right in sign). RPBE met it. Trends between faces are barely tested. No measured case had a halogen, a precursor or a large ligand, or was on Mo or a silicide.", "In all 26 whole reactions that were checked against tabulated enthalpies (of metal halides, carbonyls and RuO₄), all four methods put the way from the gaseous precursor to the film too far uphill, by a mean 1.6 to 1.9 eV a molecule (47% to 57% of the mean size). Their spread doesn't show this error, and how it's shared among the steps is unknown.", "A random 162 steps were searched again on PET-MAD alone, about three times as hard and from another seed. In rev-vdW-DF2 its top was over 0.1 eV lower (about 14% of a typical barrier) in 24, and that much higher in 11. Only 10 of the lower ones were converged saddles that lead to the products, and those were at most 0.5 eV lower.", "As a test of the program alone, VASP made r²SCAN+rVV10 single points on the same structures for 1099 steps of smaller fragments without spin. Its barriers differed from our DFT code's by a mean 0.004 eV (0.6% of their mean size), and by at most 0.03."], "outcome": "The top is a saddle that was converged on DFT's forces, with a negative curvature along its mode. DFT relaxations from its two sides gave the structures before and after it. Those could stop at 0.05 eV/Å, so either may be a shelf and no true minimum.", "top_above_the_reactants_eV": {"rev-vdW-DF2": 0.4, "r²SCAN+rVV10": 0.63, "optB88-vdW": 0.38, "RPBE": 0.22, "range": "0.41 eV, 101% of their mean size (0.25 eV without RPBE)"}, "reaction_energy_eV": {"rev-vdW-DF2": -0.3, "r²SCAN+rVV10": -0.02, "optB88-vdW": -0.35, "RPBE": -0.88, "range": "0.86 eV, 222% of their mean size (0.33 eV without RPBE)", "signs": "too near zero to tell"}, "rates": {"about": "By transition-state theory, at kT/h over the highest in free energy of the top and the two sides, with no tunnelling, diffusion or count of equivalent paths. Where two fragments meet, a constant is per site, and is to be multiplied by both coverages. The adsorbate's atoms vibrate harmonically on a rigid slab, with imaginary modes and those under 50 cm⁻¹ raised to that, which understates the entropy of what is loosely bound.", "°C": [200, 300, 400], "forward": {"rev-vdW-DF2_zero_point_change_to_the_top_eV": 0.0, "rev-vdW-DF2_prefactor_over_the_top_at_300_°C_per_s": "7.6e+12", "log10_rate_constant_per_s": {"rev-vdW-DF2": [8.7, 9.4, 9.9], "r²SCAN+rVV10": [6.2, 7.4, 8.2], "optB88-vdW": [8.8, 9.6, 10.1], "RPBE": [10.6, 11.0, 11.3], "range": [4.4, 3.6, 3.1], "range_without_RPBE": [2.6, 2.2, 1.9]}}, "backward": {"rev-vdW-DF2_zero_point_change_to_the_top_eV": -0.01, "rev-vdW-DF2_prefactor_over_the_top_at_300_°C_per_s": "8.2e+11", "log10_rate_constant_per_s": {"rev-vdW-DF2": [4.6, 5.8, 6.7], "r²SCAN+rVV10": [5.1, 6.3, 7.1], "optB88-vdW": [4.2, 5.6, 6.5], "RPBE": [0.4, 2.4, 3.8], "range": [4.7, 3.9, 3.3], "range_without_RPBE": [0.9, 0.7, 0.6]}}}, "in_rev-vdW-DF2": {"apart": {"RhCl(PF3)2*": "Rh to 3 Rh; Cl to 1 Rh; P to 1 Rh", "B*": "B to 3 Rh", "Rh(PF3)2*": "Rh to 3 Rh", "BCl*": "B to 3 Rh"}, "along_the_path": {"before": {"eV_against_the_top_on_the_structures_mesh": -0.17, "parting_Rh1–Cl2_Å": 2.76, "forming_Cl2–B11_Å": 3.48, "bonded": "Rh to 3 Rh; Cl to 3 Rh; B to 3 Rh"}, "top": {"eV_against_the_top_on_the_structures_mesh": 0.0, "parting_Rh1–Cl2_Å": 2.53, "forming_Cl2–B11_Å": 2.5, "bonded": "Rh to 3 Rh; Cl to 1 Rh; B to 3 Rh"}, "after": {"eV_against_the_top_on_the_structures_mesh": -0.79, "parting_Rh1–Cl2_Å": 4.05, "forming_Cl2–B11_Å": 1.75, "bonded": "Rh to 3 Rh; B to 3 Rh"}}, "at_the_top": {"bonds_to_the_slab_Å": {"Rh1–Rh(s)": [2.59, 2.6, 2.67], "Cl2–Rh(s)": [2.45], "B11–Rh(s)": [1.95, 1.95, 2.04]}, "own_bonds_Å": {"Rh1–Cl2": 2.53, "Rh1–P4": 2.19, "F3–P4": 1.58, "P4–F5": 1.58, "P4–F6": 1.58, "Rh1–P8": 2.19, "F7–P8": 1.58, "P8–F9": 1.58, "P8–F10": 1.58}, "bader_charge_e": 0.11, "bader_charges_e": {"Rh1": 0.01, "Cl2": -0.38, "F3": -0.8, "P4": 2.43, "F5": -0.79, "F6": -0.81, "F7": -0.79, "P8": 2.43, "F9": -0.8, "F10": -0.81, "B11": 0.4}, "work_function_eV": {"clean": 5.42, "with_it": 5.61}, "d_band_centre_of_the_bonded_atoms_when_clean_eV": -1.77, "largest_move_of_a_slab_atom_Å": 0.17, "wavenumbers_cm-1": "41i 21 22 27 36 43 65 72 81 130 162 172 177 189 191 220 257 278 336 344 349 359 410 478 487 493 522 787 804 809 814 819 848", "structure_Å": "Rh1 0.00 0.00 2.12; Cl2 2.07 -1.38 2.55; F3 1.76 2.45 3.38; P4 0.33 1.78 3.35; F5 0.12 1.69 4.91; F6 -0.52 3.10 3.12; F7 -1.42 -0.87 4.92; P8 -1.44 -1.09 3.36; F9 -1.41 -2.67 3.37; F10 -3.00 -0.90 3.15; B11 4.01 -0.62 1.16; Rh(s) -0.17 -1.48 0.00; Rh(s) -1.47 0.86 0.07; Rh(s) 1.20 0.91 0.00; Rh(s) 2.49 -1.52 0.14; Rh(s) 5.35 -1.52 0.06; Rh(s) 3.92 0.98 0.05"}}, "notes": ["Whatever has over nine atoms other than H is in a wider cell than the rest. Each energy is taken against its own cell's clean slab."], "run_times": ["a search for a fragment's poses with the learned potential PET-MAD (110 atoms): 782 s on 16 vCPUs (AMD EPYC).", "a search for a step's saddles with the learned potential PET-MAD (111 atoms): 2,809 s on 16 vCPUs (Intel Xeon).", "rev-vdW-DF2 search for a saddle and its ends in our DFT code, with the learned potential PET-MAD choosing the steps (111 atoms): 2,123 s on 16 vCPUs (AMD EPYC).", "rev-vdW-DF2 relaxation of a slab in our DFT code (100 atoms): 59 s on 16 vCPUs (AMD EPYC).", "rev-vdW-DF2 single point on a slab in our DFT code, with a search for lower electronic states, 3 runs (100 to 111 atoms): 37 to 3,356 s each on 16 vCPUs (AMD EPYC, Intel Xeon).", "r²SCAN+rVV10 single point on a slab in our DFT code, with a search for lower electronic states, 2 runs (100 to 111 atoms): 352 to 488 s each on 16 vCPUs (AMD EPYC).", "optB88-vdW single point on a slab in our DFT code, with a search for lower electronic states, 2 runs (100 to 111 atoms): 75 to 331 s each on 16 vCPUs (AMD EPYC, Intel Xeon).", "RPBE single point on a slab in our DFT code, with a search for lower electronic states, 2 runs (100 to 111 atoms): 57 to 120 s each on 16 vCPUs (AMD EPYC, Intel Xeon).", "searches for saddles and their ends with a learned potential, and not DFT (111 atoms): 32 s on one shared H100.", "rev-vdW-DF2 force constants of an adsorbate by finite differences in our DFT code, 2 runs (111 atoms): 985 to 1,299 s each on 16 vCPUs (AMD EPYC)."]}